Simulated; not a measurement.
{"formula": "SnCl2", "space_group": "Pnma", "property": "relaxed structure and ground state", "method": {"name": "MS2", "program": "VASP 6.6.1", "in_general": "The crystal is relaxed with density functional theory in VASP, a plane-wave PAW code, using MS2, a meta-GGA functional, with spin. DFT starts from a learned potential's guess (PET-MAD or PET-OMat) where that lies near the starting structure, and from the starting structure too where the guess goes far. A few collinear magnetic orders are tried wherever a moment survives, and the relaxation keeps the starting symmetry unless such an order lowers it. All this is at 0 K, for perfectly ordered crystals, without zero-point energy, spin–orbit coupling, a Hubbard U or long-range dispersion forces. VASP gives the energies, forces and stresses, and our own optimiser moves the atoms and the cell, with the stress corrected for the finite cutoff. In our tests, runs on one structure settled in states up to 0.17 eV per atom apart, and volumes were up to 8% too small."}, "values": {"volume_Å3_per_atom": 27.07, "density_g_per_cm3": 3.88, "formation_energy_eV_per_atom": -1.019, "band_gap_eV": 3.24, "least_direct_gap_eV": 3.43, "magnetic_order": "none"}, "structure": {"cell": {"a": 7.904, "b": 4.303, "c": 9.553}, "sites": [["Sn", "4c", 0.2294, 0.25, 0.0653], ["Cl", "4c", 0.0176, 0.25, 0.8529], ["Cl", "4c", 0.1442, 0.25, 0.4182]], "relaxed_in": "MS2", "starting_structure": "a measured one from the Crystallography Open Database", "before_relaxation": {"space_group": "Pnma", "cell": {"a": 7.793, "b": 4.43, "c": 9.207}, "sites": [["Sn", "4c", 0.231, 0.25, 0.074], ["Cl", "4c", 0.022, 0.25, 0.845], ["Cl", "4c", 0.144, 0.25, 0.425]]}}, "measured": ["Measured at an unlisted temperature: a = 7.793 Å, b = 4.430 Å and c = 9.207 Å (Acta Crystallographica 14, 1002, 1961; COD 2310517). The relaxed volume is 2.2% larger. In the measured cell, the relaxed fractional coordinates put every atom within 0.09 Å of its measured place."], "notes_on_the_results": {"notes": ["Relaxed SnCl₂: space group Pnma, 12 atoms in the primitive cell, 27.07 Å³ per atom, 3.88 g/cm³", "Neighbours: Sn has 6 Cl at 2.63 to 3.28 Å [1 more Cl at 3.44 Å]. Cl1 has 3 Sn (1 at 2.63 and 2 at 3.01 Å). Cl2 has 3 Sn (2 at 2.76 and 1 at 3.28 Å, the nearest two 103° apart).", "The strongest bonds, judged by their lengths, form chains, and the shortest contact between those is Sn–Cl at 3.28 Å.", "Formation energy: −1.019 eV per atom, from white Sn (space group I4_1/amd; MS2 puts this form 43 meV per atom lower than grey Sn) and Cl₂ molecules.", "Magnetism: no moments survive from a start with parallel spins.", "Band gap (MS2): 3.24 eV, indirect, from a point near k = (0, 0.29, 0) to the zone-boundary point k = (0.5, 0, 0.5). The least direct gap is 3.43 eV, at a point near k = (0.43, 0, 0.19). Here k is in the reciprocal axes of the conventional cell."]}, "run_times": {"this_calculation": ["VASP, MS2 single point (12 atoms, 16 k-points, spin-polarised, light settings): 5.5 min on 4 vCPUs (AMD EPYC).", "The learned potential PET-OMat, finite-difference Hessian to precondition DFT's relaxation, 2 runs (12 atoms): 10 to 11 s each on 4 vCPUs (AMD EPYC).", "VASP, MS2 relaxation, 2 runs (12 atoms): 5.3 min (16 k-points, 6 steps) and 10 min (72 k-points, 5 steps) on 16 vCPUs (AMD EPYC).", "VASP, MS2 single point with band energies (12 atoms, 36 k-points, bands at 109 k-points): 13 min on 16 vCPUs (Intel Xeon).", "Together these used 8.0 vCPU-hours."]}}